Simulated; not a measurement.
{"formula": "NbNi6Al", "space_group": "P4/mmm", "property": "phonon-limited electrical resistivity", "method": {"name": "Harmonic phonons and their coupling to the electrons by linear response in r²SCAN, without spin–orbit coupling, and then the Boltzmann equation, whose result our own script scales to the converged plasma energy", "program": "dft", "known_error": "In our tests it gave 0.35 to 1.6 times the measured resistivities of 37 compounds, and typically 0.85 times."}, "notes": ["The mesh of phonons stands for a supercell 13 Å wide. The electrons' smearing of 0.4 eV, with which the phonons were calculated, can hide a weak charge-density wave. For the sums over the Fermi surface, the phonons and their coupling were interpolated onto a much denser mesh.", "The resistivity that is given without an axis is the inverse of the conductivity's mean over directions, the mean free path is a mean too, and the plasma energy a root mean square.", "The mean free path isn't scaled to the converged plasma energy, and its convergence with the mesh for the Fermi surface wasn't checked. With an eighth of the points on the mesh for the Fermi surface, the resistivity comes out within 1%, and the wire's differs by under 1%. The full mesh's density of states is within 3% of the converged one. The phonons' own mesh wasn't refined. At q = (0, 0, 0.5), q = (0.5, 0, 0), q = (0.5, 0, 0.5) and q = (0.5, 0.5, 0) in the reciprocal axes of the cell that is given, where a distortion would double the primitive cell, the phonons are merely interpolated, so an instability there could be missed.", "In our tests on 20 superconductors, λ in r²SCAN was typically 1.5 times the value inferred from experiment."], "values": {"resistivity_300K_microohm_cm": 17, "resistivity_by_axis_300K_microohm_cm": {"a": 15, "c": 22}, "resistivity_rise_300K_percent_per_K": 0.38, "resistivity_77K_microohm_cm": 2.1, "resistivity_of_8nm_wire_along_best_of_three_axes_300K_microohm_cm": 49, "current_weighted_mean_free_path_300K_nm": 28, "drude_lifetime_300K_fs": 58, "electronic_thermal_conductivity_by_wiedemann_franz_300K_W_per_m_K": 43, "plasma_energy_eV": 2.2, "plasma_energy_by_axis_eV": {"a": 2.3, "c": 2.0}, "root_mean_square_fermi_speed_1e6_m_per_s": 0.38, "states_of_both_spins_at_fermi_level_per_eV_per_atom": 0.15, "electron_phonon_coupling_lambda": 0.07, "transport_electron_phonon_coupling": 0.08, "phonon_energy_below_which_half_of_the_transport_coupling_lies_meV": 22, "phonon_energy_below_which_half_of_the_resistivity_at_77K_lies_meV": 19}, "structure": {"cell": {"a": 3.598, "c": 7.094}, "sites": [["Nb", "1a", 0, 0, 0], ["Ni", "1c", 0.5, 0.5, 0], ["Ni", "1d", 0.5, 0.5, 0.5], ["Ni", "4i", 0, 0.5, 0.2546], ["Al", "1b", 0, 0, 0.5]], "relaxed_in": "r²SCAN", "starting_structure": "a calculated one, made by putting other elements into a structure from the Materials Project or the Crystallography Open Database and relaxing it with the learned potential PET-OMat"}, "ground_state": {"method": "r²SCAN", "program": "dft", "energy_above_hull_meV_per_atom": 0, "magnetic_order": "none"}, "notes_on_the_results": {"notes": ["In μΩ cm, the resistivity is 1207 times the transport coupling, λ_tr, over the square of the plasma energy in eV, times 0.93 for how fully 300 K excites the phonons, and times 0.92 for the rest: the current favours the states that scatter least, and the bands change within kT of the Fermi level. The rise with temperature and the value at 77 K are by Ziman's formula, which at 77 K lay 10 to 80% above the full Boltzmann equation in our tests.", "The wire is a square one along a, the best of three directions at right angles, whose walls scatter every electron diffusely. Wires in other directions may differ: in our two tests on cubic metals, they gave up to 7% more in NiAl, and about twice as much in ReO₃."]}, "run_times": {"this_property": ["r²SCAN single point, 2 runs (8 atoms): 5 s (100 k-points) and 17 s (968 k-points) on 4 vCPUs (Intel Xeon).", "r²SCAN relaxation (8 atoms, 432 k-points, 4 steps): 12 s on 4 vCPUs (Intel Xeon).", "r²SCAN DFPT electron–phonon coupling with its ground state, Boltzmann resistivity and Eliashberg equations (8 atoms, 486 k-points, 18-point q-mesh, 9,216-point fine k- and q-mesh): 80 min on 60 vCPUs (Intel Xeon).", "Together these used 80 vCPU-hours."]}}